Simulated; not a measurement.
{"formula": "BaAg2Se2", "space_group": "P-3m1", "property": "refractive index and optical absorption", "method": {"name": "r²SCAN+rVV10 by independent particles, moved to HSE06's gap, without excitons, local fields, phonons or spin–orbit coupling", "program": "dft", "known_error": "In our tests on 54 crystals with direct gaps over 1.2 eV, it missed the refractive index measured below the gap by 3% on average, while Abbe numbers were about a quarter too high, and absorption near the edge was often only half the measured."}, "notes": ["The onsets share the error of HSE06's gap. In our tests on 80 compounds of Cu or Ag, HSE06 missed the measured gap by 0.35 eV on average, and was usually too narrow.", "The remaining notes are on the crystal's structure and ground state.", "r²SCAN+rVV10 puts Cu's and Ag's filled d levels too high, so such a compound's gap is typically 0.6 to 1.1 eV too narrow, and can close."], "caution": "Some of these results are doubtful; see the notes after them.", "structure": {"cell": {"a": 4.512, "c": 7.425}, "sites": [["Ag", "2d", "1/3", "2/3", 0.3744], ["Ba", "1a", 0, 0, 0], ["Se", "2d", "1/3", "2/3", 0.7434]], "relaxed_in": "r²SCAN+rVV10", "starting_structure": "a calculated one from the Alexandria database"}, "values": {"refractive_index_at_long_wavelengths": 2.62, "electronic_permittivity": 6.88, "refractive_index_at_589_nm": 2.9, "birefringence_at_long_wavelengths": 0.025, "birefringence_at_589_nm": 0.003, "abbe_number": null, "onset_of_direct_absorption_at_1_per_μm_eV": 1.66, "onset_above_band_gap_eV": 0.05, "onset_of_direct_absorption_at_10_per_μm_eV": 2.86, "direct_absorption_at_589_nm_per_μm": 4.5, "efficiency_of_an_ideal_solar_cell_0.5_μm_thick_by_direct_absorption_percent": 28.1}, "ground_state": {"method": "r²SCAN+rVV10", "program": "dft", "energy_above_hull_meV_per_atom": 18, "magnetic_order": "none"}, "notes_on_the_results": {"notes": ["Every transition is moved up by 0.53 eV, which makes the least direct gap 1.61 eV, as in HSE06. That is also its band gap.", "The transition across r²SCAN+rVV10's least direct gap, at Γ, is allowed: its Kane energy 2|p|²/m is 3.93 eV, as a mean over polarisations (5.9 across c and 0.00 along c). That is summed over the 2 transitions within about 0.03 eV of the lowest.", "Some polarisation reaches 1 per μm at 1.63 eV, and at 1.79 eV all of them do, a spread of 0.15 eV. By axis, it is first reached at 1.63 eV across c and 1.79 eV along c.", "Up to 9 eV, the mean ε₂, smoothed by 0.1 eV, has peaks of 8.2 at 3.8 eV and 7.7 at 6.9 eV.", "Light of 589 nm lies above the direct gap, so the index there is the real part of a complex one, which we haven't tested and which can change fast with the wavelength. The mean index rises by 0.0535 from 656 to 486 nm, for an Abbe number of 35.5, which doesn't count, since the crystal absorbs at or near those wavelengths.", "Sunlight (AM1.5G) offers 25.3 mA/cm² above the band gap of 1.61 eV, of which a film 500 nm thick on a mirror, with no reflection at its front, absorbs 23.4. With only the radiative loss of a perfect absorber with that gap, a film's efficiency would be 28.1%.", "Spin–orbit coupling, which is left out, narrows the band gap by 0.09 eV, and may move the onsets by as much.", "The remaining notes are on the crystal's structure and ground state.", "The crystal lies 18 meV per atom above another structure of this formula, one built by analogy with a form of BaAg₂Te₂, in space group Pnma."]}, "run_times": {"this_property": ["HSE06 single point (5 atoms, 144 k-points): 17 s on 16 vCPUs (AMD EPYC).", "r²SCAN+rVV10 single point with independent-particle optics, 2 runs (5 atoms, 144 k-points): 11 s (1 k-point for the optics, 14 empty bands) and 3.7 min (30 empty bands, k·p interpolation between the k-points) on 4 vCPUs (AMD EPYC).", "Together these used 20 vCPU-minutes."]}}